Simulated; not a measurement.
{"formula": "TiNb4C4", "space_group": "I4/m", "property": "magnetic moments under pressure", "method": {"name": "r²SCAN, from cells of slightly less and more volume with the shape and atoms relaxed, at 0 K", "program": "dft", "known_error": "In our tests of r²SCAN on three strongly magnetic metals, the net moment's fall with pressure was within 12% of the measured one in two of them, but three times too small in YFe₂, and in 29 crystals whose d ln m/d ln V was 1 or more, another meta-GGA found no magnetic order in half, and typically differed by a factor of two in the rest."}, "caution": "The crystal's structure or ground state is in some doubt; see the notes after the results.", "structure": {"cell": {"a": 7.023, "c": 4.48}, "sites": [["Ti", "2a", 0, 0, 0], ["Nb", "8h", 0.1857, 0.3857, 0], ["C", "8h", 0.0967, 0.705, 0]], "relaxed_in": "r²SCAN", "starting_structure": "a calculated one from the Alexandria database"}, "values": {"log_moment_slope_with_log_volume": null, "hydrostatic_bulk_modulus_GPa": 230}, "ground_state": {"method": "r²SCAN", "program": "dft", "energy_above_hull_meV_per_atom": 16, "magnetic_order": "antiferromagnetic", "kind_of_order_is_decided_in_this_method": false}, "notes_on_the_results": {"notes": ["With 2% less and more volume (steps of 0.02 in ln V), and the shape and atoms relaxed, in the same magnetic order, the pressure changes by +4.81 and −4.38 GPa, which is a bulk modulus of 230 GPa. Each 1% of volume changes a by 0.36% and c by 0.28%.", "The moments are too weak for a slope, at 0.041 μB per atom. From the squeezed cell to the stretched one, the integral of the spin density's size is 0.040, 0.041 and 0.042 μB per atom.", "The remaining notes are on the crystal's structure and ground state.", "The magnetic order is undecided, since the lowest states are too close to rank with confidence. DFT often gives a metal weak moments that the real one lacks, so this one's may not be real."]}, "run_times": {"this_property": ["r²SCAN relaxation in a fixed cell, 7 runs (18 atoms, 432 k-points, spin-polarised): from 37 s (2 steps) to 73 s (4 steps) on 16 vCPUs (AMD EPYC), summing to 5.7 min."]}}